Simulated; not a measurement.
{"formula": "Fe6OF11", "space_group": "P1", "property": "Bader charges", "method": {"name": "r²SCAN+U (U = 2.5 eV on Fe), with Bader's analysis of the density", "program": "our DFT code", "known_error": "In our tests on over 100 crystals, our DFT code's and VASP's mean charges of an element differed by 0.01 e in the median, and by about 0.3 e at most, in perchlorates, where our DFT code's match a calculation with all the electrons."}, "notes": ["Sites are numbered by element in the order of the structure's list, and are given only where an element's atoms differ by 0.05 e or more.", "A Bader charge is not an oxidation state: in a salt it's usually smaller, and in an alloy it also counts how the atoms share the space.", "Our own script averages the atoms' charges, and gives any maximum of the density on a bond between two like atoms of a non-metal or metalloid to those atoms.", "The remaining notes are on the crystal's structure and ground state.", "In our tests on five chlorides and bromides, the gap in r²SCAN with a U was up to 1.5 eV too narrow. We have tested no fluoride, whose gap may be several eV too narrow.", "r²SCAN+U can choose the wrong magnetic order, or give one to a crystal that really has none."], "structure": {"cell": {"a": 4.712, "b": 5.72, "c": 8.026, "alpha": 88.95, "beta": 89.67, "gamma": 89.43}, "sites": [["Fe", "1a", 0, 0, 0], ["Fe", "1a", 0.0052, 0.3119, 0.6856], ["Fe", "1a", 0.0273, 0.6422, 0.3323], ["Fe", "1a", 0.5164, 0.1481, 0.3422], ["Fe", "1a", 0.5247, 0.8058, 0.6715], ["Fe", "1a", 0.5325, 0.4645, -0.0001], ["O", "1a", 0.8201, 0.2588, 0.9159], ["F", "1a", 0.2117, 0.3413, 0.4432], ["F", "1a", 0.221, 0.6928, 0.0918], ["F", "1a", 0.2261, 0.9948, 0.7866], ["F", "1a", 0.3059, 0.1727, 0.1116], ["F", "1a", 0.3215, 0.8415, 0.4358], ["F", "1a", 0.325, 0.5063, 0.7673], ["F", "1a", 0.7086, 0.4546, 0.2454], ["F", "1a", 0.7248, 0.1053, 0.5706], ["F", "1a", 0.7358, 0.7721, 0.9057], ["F", "1a", 0.8212, 0.9522, 0.227], ["F", "1a", 0.826, 0.6126, 0.5691]], "relaxed_in": "r²SCAN+U (U = 2.5 eV on Fe)", "starting_structure": "a calculated one from the Alexandria database"}, "values": {"mean_charges_e": {"Fe": 1.67, "O": -1.22, "F": -0.8}, "charges_of_unlike_sites_e": {"Fe1": 2.02, "Fe2": 1.59, "Fe3": 1.61, "Fe4": 1.61, "Fe5": 1.61, "Fe6": 1.58}, "mean_basin_volumes_Å3": {"Fe": 9.4, "O": 14.3, "F": 13.2}}, "ground_state": {"method": "r²SCAN+U", "program": "our DFT code", "energy_above_hull_meV_per_atom": 23, "magnetic_order": "ferrimagnetic"}, "run_times": {"this_property": ["Our DFT code, r²SCAN+U single point with Bader charges (18 atoms, 196 k-points, spin-polarised): 2.1 min on 16 vCPUs (AMD EPYC)."]}}